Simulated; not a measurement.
{"formula": "CuAlO2", "space_group": "R-3m", "property": "lattice thermal conductivity", "of": {"temperature_K": 300}, "method": {"name": "the phonons' Boltzmann equation with three-phonon, four-phonon and isotope scattering, and wave-like tunnelling between branches, on forces from r²SCAN", "program": "The DFT code, phono3py 4.13 and FourPhonon 1.3, with our own scripts for the force constants", "known_error": "In our test of r²SCAN near 300 K on 44 crystals that are bonded in three dimensions, it lay typically 13% above single crystals' measured values and 50% above polycrystals', and one in ten was off by a factor of 2."}, "notes": ["The crystal is taken as perfectly ordered, and any mixing of its elements on one kind of site, as in a solid solution, would usually lower the conductivity, and greatly if their masses differ widely.", "The conductivity is a mean over directions, for the perfect lattice as it is at 0 K, whether or not that survives to this temperature.", "The force constants were fitted to the forces in 108 randomly displaced supercells, with Born charges found by perturbation theory with r²SCAN.", "The strongest bonds set the cubic forces' share, which says little of a loosely held atom.", "The carriers' medians are weighted by the heat that each mode carries, and that of the free path needn't be the product of the other two. These medians follow whichever modes still carry the heat, so more scattering can raise them.", "Branches are counted from the lowest at each wavevector.", "The phonons' mesh has 3,969 wavevectors, and a listed mode's share of the heat is that of all its equivalent wavevectors together. The modes nearest Γ also stand for the longer waves that the mesh misses, so their shares, and those of the lowest frequencies, depend on the mesh.", "The grains' walls are taken to scatter every phonon.", "Wavevectors q are in the reciprocal axes of the conventional cell.", "The remaining notes are on the crystal's structure and ground state.", "r²SCAN puts Cu's and Ag's filled d levels too high, so such a compound's gap is typically 0.8 to 1.5 eV too narrow, and can close."], "values": {"conductivity_W_per_m_K": 63, "conductivity_by_axis_W_per_m_K": {"a": 56, "b": 56, "c": 75}, "isotopically_pure_conductivity_W_per_m_K": 64, "conductivity_in_100_nm_grains_W_per_m_K": 31, "lattice_thermal_diffusivity_mm2_per_s": 21, "isochoric_heat_capacity_MJ_per_m3_K": 2.95, "heat_carriers": {"median_free_path_nm": 84, "median_speed_km_per_s": 5.1, "median_lifetime_ps": 15, "percent_of_heat_capacity_that_carries_half_the_heat": 2.0}, "frequency_below_which_heat_is_carried_cm-1": {"50%": 143, "90%": 378}, "percent_of_heat_by_frequency_cm-1": {"0 to 50": 18, "50 to 100": 26, "100 to 150": 8, "150 to 200": 13, "200 to 250": 10, "250 to 300": 6, "300 to 350": 5, "350 to 400": 4, "400 to 450": 3, "450 to 500": 3, "over 500": 2}, "percent_of_heat_by_branch": {"1": 19, "2": 15, "3": 30, "4": 12, "5": 16, "6": 3, "7 to 12": 5}, "modes_that_carry_the_most_heat": [{"branch": 1, "at": "q = (1/21, 0, 0)", "equivalent_wavevectors": 6, "frequency_cm-1": 18, "speed_km_per_s": 3.0, "lifetime_ps": 940, "percent_of_heat": 3.7}, {"branch": 3, "at": "q = (1/21, 0, 1/3)", "equivalent_wavevectors": 6, "frequency_cm-1": 75, "speed_km_per_s": 9.6, "lifetime_ps": 78, "percent_of_heat": 2.9}, {"branch": 3, "at": "q = (0, 1/21, 1/3)", "equivalent_wavevectors": 6, "frequency_cm-1": 75, "speed_km_per_s": 9.7, "lifetime_ps": 67, "percent_of_heat": 2.5}, {"branch": 1, "at": "q = (0, 0, 1/3)", "equivalent_wavevectors": 2, "frequency_cm-1": 19, "speed_km_per_s": 2.9, "lifetime_ps": 1600, "percent_of_heat": 2.4}, {"branch": 2, "at": "q = (0, 0, 1/3)", "equivalent_wavevectors": 2, "frequency_cm-1": 19, "speed_km_per_s": 2.9, "lifetime_ps": 1600, "percent_of_heat": 2.4}, {"branch": 3, "at": "q = (0, 0, 1/3)", "equivalent_wavevectors": 2, "frequency_cm-1": 70, "speed_km_per_s": 11, "lifetime_ps": 100, "percent_of_heat": 2.0}, {"branch": 3, "at": "q = (1/21, 0, 0)", "equivalent_wavevectors": 6, "frequency_cm-1": 48, "speed_km_per_s": 6.8, "lifetime_ps": 79, "percent_of_heat": 1.6}, {"branch": 2, "at": "q = (1/21, 0, 1/3)", "equivalent_wavevectors": 6, "frequency_cm-1": 49, "speed_km_per_s": 5.5, "lifetime_ps": 100, "percent_of_heat": 1.3}], "heat_capacity_weighted_anharmonic_linewidth_percent_of_frequency": 1.6, "that_linewidth_without_four_phonon_scattering_percent": 0.5, "cubic_forces_at_classical_thermal_displacements_percent_of_harmonic": 14, "four_phonon_percent_of_heat_carrying_phonons_scattering": 9, "tunnelling_percent_of_conductivity": 0}, "measured": ["Measured: thermal conductivity 3.5 W/(m K) (delafossite, 298 K, bulk material).", "Measured: thermal conductivity 3.5 W/(m K) (delafossite, 298 K)."], "structure": {"cell": {"a": 2.845, "c": 16.943}, "sites": [["Cu", "3a", 0, 0, 0], ["Al", "3b", 0, 0, 0.5], ["O", "6c", 0, 0, 0.1098]], "relaxed_in": "r²SCAN", "starting_structure": "a calculated one from the Materials Project"}, "ground_state": {"method": "r²SCAN", "program": "dft", "energy_above_hull_meV_per_atom": 0, "magnetic_order": "none"}, "notes_on_the_results": {"notes": ["The conductivity would be 15% higher without four-phonon scattering, and 2% lower in the relaxation-time approximation.", "Our own correction for the longest sound waves, which phono3py's mesh samples poorly, gives 10% of the conductivity.", "A separate calculation of its harmonic spectrum, by frozen waves, found no imaginary mode at its own wavevectors."]}, "run_times": {"this_property": ["Drawing of randomly displaced supercells: 1 s on 4 vCPUs (Intel Xeon).", "r²SCAN single point, 112 runs: from 4 s (16 atoms, 18 k-points) to 23 s (32 atoms, 24 k-points) on 4 vCPUs (AMD EPYC), summing to 17 min.", "r²SCAN DFPT permittivity and Born charges with their ground state (4 atoms, 400 k-points, 400-point k-mesh for the field's response in a reduced basis): 2.0 min on 4 vCPUs (Intel Xeon).", "phono3py and FourPhonon, phonon Boltzmann transport with three-phonon scattering and randomly sampled four-phonon processes, after a fit of force constants to given forces (4 atoms, 3,969 three-phonon q-points): 6.4 min on 16 vCPUs (AMD EPYC).", "Together these used 3.0 vCPU-hours."]}}